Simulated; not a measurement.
{"property": "formation energy and charge levels of a defect in a 2D semiconductor or insulator", "host": "monolayer SnO (litharge type)", "formula": "SnO", "defect": "an adatom of Sb", "symbol": "Sb_ad", "series": ["Adatoms on monolayer SnO, with what is put in changing", "Monolayers with Sb as an adatom, with the host changing"], "method": "Plane-wave PAW DFT in our DFT code, on a free-standing monolayer that repeats only in its plane, with no symmetry and no vibrations. r²SCAN+rVV10 made 71 rough relaxations in a cell of 64 sites at one k-point, from different sites, remade bonds, random moves and net spins, and from the lowest neutral shapes among 120 relaxations in a learned potential. The search had no starts from the learned potential PET-MAD. In 3,051 other cases its starts gave a neutral form over 0.1 eV (4% of a typical gap) below the other first starts' in 1.0%, and such a form of another defect in 2.4%. That test covered only neutral states. r²SCAN+rVV10 relaxed the lowest few at each charge in the main cell of 100 sites at Γ, and HSE06, which has no dispersion here, relaxed the lowest few of those, and each charge's shape at the next. r²SCAN+rVV10 also tried HSE06's lowest. rev-vdW-DF2 relaxed only r²SCAN+rVV10's lowest, or failing that HSE06's. Each of these three functionals has its own lattice, which is held. Forces were brought under 0.025 eV/Å. The charges from −2 to +2 were tried. The screened hybrid is a single point on HSE06's structure. It is r²SCAN with a share of exact exchange that follows the sheet's calculated screening, from 21% at short range to 100% at long range. Spin–orbit coupling is only in the values that name it, which are single points with any moment along the normal. Each listed charge's lowest state in the main cell was tested by our DFT code's search for lower electronic states. A charged cell is corrected to a lone defect by our own form of the dielectric-slab correction (after Komsa and others, Phys. Rev. X 4, 031044), with r²SCAN+rVV10's static polarisabilities and the far atoms' potentials.", "lab_check_and_known_error": "This kind missed its lab check for levels, sites and ionisation energies, and passed it for the type of doping. The levels were measured by tunnelling in Mo and W dichalcogenides on substrates, while these sheets are free, and are themselves uncertain by 0.1 to 0.35 eV. With spin–orbit shifts added, HSE06's one-electron levels missed 21 measured depths by 0.30 eV on average (14% of the gap, against a mark of 10%), mostly by being shallower, and ordered 87% of clearly different pairs rightly. Its charge transition levels missed 12 by 0.29 eV (15%), the screened hybrid's by 0.27 (14%), and both ordered only 55% rightly. HSE06 had the measured type of doping in 24 of 26 cases, and the site, shape or spin in 10 of 14, some of them measured on thicker crystals, and two hosts' ionisation energies missed by 3% on average. Before doubtful measurements were set aside those were 25 of 29, 10 of 15 and, for three hosts, 6%. No formation energy was checked against a measurement. In r²SCAN+rVV10, and mostly in Mo and W dichalcogenides, a cell about twice as large moved formation energies and levels by 0.02 eV on average (under 1% of the mean energy or gap), though a shallow carrier's can move by 0.2. In that functional VASP repeated 49 formation energies to 0.02 eV on average (0.7% of their mean size), and 99 levels to under 0.01 eV (0.3% of the gap). In 59 cases from across this kind, a search with three times the starts found an HSE06 state that was over 0.1 eV lower (4% of a typical gap) at 10 of 195 charges, by up to 0.85 eV, though at none in a Mo or W dichalcogenide.", "definitions": "A defect counts as named while its guests stay near their sites and no other atom leaves its own by most of a bond. Other defects of the same atoms, such as swaps, weren't searched in full. Charge transition levels are thermodynamic, between the lowest shapes and spins found at each charge, and include the weakly screened energy of charging a sheet in vacuum. Of the band gaps, only the screened hybrid's and G₀W₀'s have that energy too, so a level just beyond another method's edge (a negative depth) can be inside a free sheet's gap. The screened hybrid's depths can be a few tenths of an eV too large, as its gap is mostly wider than G₀W₀'s and lacks spin–orbit coupling. A substrate or a dielectric would narrow the gap, and make donors and acceptors shallower. A carrier spreads over the cell if its mean weight on the outer half of the atoms is over 60% of that on all. A charge that is only such a carrier isn't counted, and a method that doesn't hold a charge has no value for its levels. A defect that is positive at mid-gap acts as a donor, and one that is negative as an acceptor, while a neutral one may still be a deep trap. There two charges are given where a level lies within 0.1 eV, and a neutral defect's spread carrier counts as given up. The screening length is 2π times the in-plane polarisability. One-electron levels are Kohn–Sham eigenvalues above that method's valence band, aligned by the far atoms with no charge correction. They're among the ten bands on either side of the last filled one, less those that spread over the cell. Without spin or spin–orbit coupling each holds two electrons. HSE06's solid reservoirs have r²SCAN+rVV10's cells, which are scaled to its own minimum unless they hold layers, chains or molecules. In a limit that is rich in one of the host's elements, the monolayer sets the other's, and no further compound is considered. A method in which the monolayer is unstable against its elements has no such limits. Heights count from the bent sheet, and nearest atoms are in Å from the defect's middle, with z along the normal. Moments are Hirshfeld's. A small v is a vacancy.", "notes": ["The defects' structures include a slight distortion of the whole sheet.", "In the screened hybrid the charge +2 isn't listed as stable, since it's the lowest only at Fermi levels where the perfect sheet itself traps carriers, or within 0.05 eV of those.", "In HSE06 and the screened hybrid the charge -2 isn't listed as stable, since it's the lowest only at Fermi levels where the perfect sheet itself traps carriers, or within 0.05 eV of those."], "host_values": {"lattice_constants_Å": {"HSE06": [3.778], "r²SCAN+rVV10": [3.755], "rev-vdW-DF2": [3.815]}, "bonds_in_HSE06_Å": {"Sn–O": [2.22]}, "band_gap_eV": {"HSE06": 3.99, "screened hybrid": 5.62, "r²SCAN+rVV10": 3.42, "rev-vdW-DF2": 3.05, "r²SCAN+rVV10 with spin–orbit coupling": 3.41, "G₀W₀ from r²SCAN, on HSE06's structure": 5.5}, "valence_band_from_the_vacuum_eV": {"HSE06": -6.1, "screened hybrid": -7.05, "r²SCAN+rVV10": -5.85, "rev-vdW-DF2": -5.58, "r²SCAN+rVV10 with spin–orbit coupling": -5.86}, "static_screening_length_in_r²SCAN+rVV10_Å": 35.6, "carriers_trapped_by_the_perfect_sheet": {"about": "In the same cells and methods, the sheet with no defect was searched for a pair of holes or of electrons that traps itself, from joined atoms and broken bonds, and in HSE06 for a single carrier, from a few distortions. A positive depth means that they are lower trapped than in the band, and a negative one that the state is metastable. No barrier to trapping was calculated, and none of this was checked against a measurement.", "states": [{"carriers": "an electron", "structure_in_HSE06": "Of the host's atoms, these have drawn apart: O–Sn from 2.22 to 3.40 Å (×2). The sheet bends by 0.2 Å across the cell. The largest moment is 0.62 μB, on Sn.", "transition": "(0/-1)", "below_the_conduction_band_eV": {"HSE06": 0.28, "screened hybrid": 0.99}}, {"carriers": "two electrons", "structure_in_HSE06": "Of the host's atoms, these have drawn together: Sn–Sn from 3.78 to 2.96 Å. Of the host's atoms, these have drawn apart: O–Sn from 2.22 to 3.37 Å (×2) and O–Sn from 2.22 to 3.41 Å (×2). The sheet bends by 0.2 Å across the cell.", "transition": "(0/-2)", "below_the_conduction_band_eV": {"HSE06": 0.14, "screened hybrid": 0.84, "r²SCAN+rVV10": -0.21}}, {"carriers": "a hole", "structure_in_HSE06": "No bond is made or broken. The largest moment is 0.52 μB, on Sn.", "transition": "(+1/0)", "above_the_valence_band_eV": {"HSE06": 0.01, "screened hybrid": 0.78}}, {"carriers": "two holes", "structure_in_HSE06": "One O lies 0.25 Å from the sheet's middle plane, with 1 O at 1.45 Å and 2 Sn at 2.18 and 2.20 Å. A site of O is empty, and around it Sn–Sn is 3.74, 3.85, 3.89, 4.02, 4.16 and 4.33 Å, against 3.54 and 3.78 Å in the perfect sheet. Of the host's atoms, these have drawn apart: O–Sn from 2.22 to 2.68 Å and O–Sn from 2.22 to 2.90 Å. The sheet bends by 0.3 Å across the cell.", "transition": "(+2/0)", "above_the_valence_band_eV": {"HSE06": -1.02, "screened hybrid": -0.39, "r²SCAN+rVV10": -1.55}}]}, "formation_energy_eV_per_formula_unit": {"HSE06": -2.35, "r²SCAN+rVV10": -2.63, "rev-vdW-DF2": -2.62}}, "formation_energy_when_neutral_eV": {"from solid Sb (R-3m)": {"HSE06": 1.77, "r²SCAN+rVV10": 1.81, "rev-vdW-DF2": 1.93}}, "energy_released_as_the_free_neutral_atom_joins_the_sheet_eV": {"HSE06": 0.73, "r²SCAN+rVV10": 0.98, "rev-vdW-DF2": 0.99}, "charge_with_the_Fermi_level_at_mid_gap": {"HSE06": "+1 or 0", "screened hybrid": "+1 or 0", "r²SCAN+rVV10": "0", "rev-vdW-DF2": "0"}, "charges_stable_within_the_gap": {"HSE06": [1, 0, -1], "screened hybrid": [1, 0, -1]}, "charge_transition_levels": [{"transition": "(+2/+1)", "from_the_vacuum_eV": {"HSE06": -6.32, "screened hybrid": -6.46, "r²SCAN+rVV10": -6.44, "rev-vdW-DF2": -6.29, "r²SCAN+rVV10 with spin–orbit coupling": -6.46}, "above_the_valence_band_eV": {"HSE06": -0.22, "screened hybrid": 0.59, "r²SCAN+rVV10": -0.59, "rev-vdW-DF2": -0.71, "r²SCAN+rVV10 with spin–orbit coupling": -0.6}, "below_the_conduction_band_eV": {"HSE06": 4.22, "screened hybrid": 5.03, "r²SCAN+rVV10": 4.01, "rev-vdW-DF2": 3.75, "r²SCAN+rVV10 with spin–orbit coupling": 4.0}, "notes_on_the_results": {"caution": ["In HSE06 and the screened hybrid the perfect sheet's own level for trapped holes is deeper than this one or within 0.2 eV of it, so in this step the defect holds them little better, if at all."]}}, {"transition": "(+1/0)", "from_the_vacuum_eV": {"HSE06": -4.14, "screened hybrid": -4.31, "r²SCAN+rVV10": -4.35, "rev-vdW-DF2": -4.27, "r²SCAN+rVV10 with spin–orbit coupling": -4.36}, "above_the_valence_band_eV": {"HSE06": 1.96, "screened hybrid": 2.74, "r²SCAN+rVV10": 1.5, "rev-vdW-DF2": 1.31, "r²SCAN+rVV10 with spin–orbit coupling": 1.5}, "below_the_conduction_band_eV": {"HSE06": 2.03, "screened hybrid": 2.88, "r²SCAN+rVV10": 1.91, "rev-vdW-DF2": 1.73, "r²SCAN+rVV10 with spin–orbit coupling": 1.91}}, {"transition": "(0/-1)", "from_the_vacuum_eV": {"HSE06": -3.85, "screened hybrid": -3.89, "r²SCAN+rVV10": -3.78, "rev-vdW-DF2": -3.78, "r²SCAN+rVV10 with spin–orbit coupling": -3.8}, "above_the_valence_band_eV": {"HSE06": 2.25, "screened hybrid": 3.17, "r²SCAN+rVV10": 2.07, "rev-vdW-DF2": 1.8, "r²SCAN+rVV10 with spin–orbit coupling": 2.06}, "below_the_conduction_band_eV": {"HSE06": 1.74, "screened hybrid": 2.45, "r²SCAN+rVV10": 1.35, "rev-vdW-DF2": 1.24, "r²SCAN+rVV10 with spin–orbit coupling": 1.34}}, {"transition": "(-1/-2)", "from_the_vacuum_eV": {"HSE06": -2.31, "screened hybrid": -2.47, "r²SCAN+rVV10": -2.36, "rev-vdW-DF2": -2.32, "r²SCAN+rVV10 with spin–orbit coupling": -2.38}, "above_the_valence_band_eV": {"HSE06": 3.79, "screened hybrid": 4.58, "r²SCAN+rVV10": 3.5, "rev-vdW-DF2": 3.26, "r²SCAN+rVV10 with spin–orbit coupling": 3.48}, "below_the_conduction_band_eV": {"HSE06": 0.2, "screened hybrid": 1.04, "r²SCAN+rVV10": -0.08, "rev-vdW-DF2": -0.22, "r²SCAN+rVV10 with spin–orbit coupling": -0.07}, "notes_on_the_results": {"caution": ["In HSE06 and the screened hybrid the perfect sheet's own level for trapped electrons is deeper than this one or within 0.2 eV of it, so in this step the defect holds them little better, if at all."]}}], "agreement_of_the_methods": "HSE06, r²SCAN+rVV10 and rev-vdW-DF2 agree on the sign of the formation energy from the elements, and span 0.16 eV, or 8% of the largest. HSE06, screened hybrid, r²SCAN+rVV10 and rev-vdW-DF2 agree on its charge at mid-gap, though a level lies close to there. From the vacuum, the 4 functionals' (+2/+1) levels span 0.17 eV, or 4% of HSE06's gap. From the vacuum, the 4 functionals' (+1/0) levels span 0.21 eV, or 5% of HSE06's gap. From the vacuum, the 4 functionals' (0/-1) levels span 0.11 eV, or 3% of HSE06's gap. From the vacuum, the 4 functionals' (-1/-2) levels span 0.16 eV, or 4% of HSE06's gap.", "states": [{"charge": 2, "method": "HSE06", "net_spin_μB": 1, "structure": "One Sb lies 1.98 Å beyond the sheet's outer plane of atoms, in line with a site of O along the normal, with 2 Sn at 2.84 Å. The sheet bends by 0.5 Å across the cell.", "largest_moments_μB": ["Sb 0.84"], "Bader_charges_e": ["Sb +0.13"], "one_electron_levels_in_the_gap_eV": {"HSE06": ["2.92 (×2): up, empty, 40% on Sn, 37% on Sb, 24% on O", "3.83 (×2): up, empty, 70% on Sn, 29% on O", "3.89: up, empty, 70% on Sn, 29% on O", "1.17: down, empty, 74% on Sb, 17% on Sn, 9% on O", "3.04: down, empty, 47% on Sn, 27% on Sb, 26% on O", "3.09: down, empty, 48% on Sb, 32% on Sn, 20% on O", "3.85 (×2): down, empty, 70% on Sn, 29% on O", "3.90: down, empty, 70% on Sn, 30% on O"], "r²SCAN+rVV10 with spin–orbit coupling": ["0.59: empty", "2.19 (×2): empty", "2.39: empty", "2.43: empty", "3.22 (×2): empty", "3.27 (×2): empty", "3.30 (×2): empty", "3.37 (×2): empty"]}, "charge_correction_eV": 3.1, "nearest_atoms": ["Sb 0.00 0.00 2.71", "Sn 1.63 0.17 0.39", "Sn -1.61 -0.10 0.37", "O 0.02 0.03 -0.95", "O 1.89 -1.76 -0.30", "O -1.85 1.84 -0.30", "O -1.57 -2.02 -0.41", "O 1.56 2.11 -0.36"]}, {"charge": 1, "method": "HSE06", "net_spin_μB": 0, "structure": "One Sb lies 2.02 Å beyond the sheet's outer plane of atoms, in line with a site of O along the normal, with 2 Sn at 2.77 Å. The sheet bends by 0.4 Å across the cell.", "Bader_charges_e": ["Sb -0.16"], "one_electron_levels_in_the_gap_eV": {"HSE06": ["0.79: filled, 72% on Sb, 19% on Sn, 9% on O", "3.29: empty, 51% on Sn, 26% on O, 23% on Sb", "3.63: empty, 45% on Sb, 34% on Sn, 22% on O"], "r²SCAN+rVV10 with spin–orbit coupling": ["0.69 (×2): filled", "2.61 (×2): empty", "2.99 (×2): empty", "3.32 (×2): empty"]}, "charge_correction_eV": 0.76, "nearest_atoms": ["Sb 0.00 0.00 2.86", "Sn 1.60 -0.05 0.60", "Sn -1.60 0.08 0.60", "O 0.00 0.01 -0.80", "O -1.82 -1.86 -0.23", "O 1.82 1.89 -0.23", "O 1.67 -2.00 -0.27", "O -1.67 2.02 -0.28"], "next_states_found": [{"higher_by_eV": {"HSE06": 0.69}, "net_spin_μB": 2, "structure": "One Sb lies 2.33 Å beyond the sheet's outer plane of atoms, leaning from its nearest atom, with 1 Sn at 2.78 Å. The sheet bends by 0.2 Å across the cell."}]}, {"charge": 0, "method": "HSE06", "net_spin_μB": 1, "structure": "One Sb lies 2.22 Å beyond the sheet's outer plane of atoms, with 2 Sn at 2.69 and 3.21 Å. The sheet bends by 0.2 Å across the cell.", "largest_moments_μB": ["Sb 0.59", "Sn 0.20", "O 0.06", "Sn 0.06"], "Bader_charges_e": ["Sb -0.34"], "one_electron_levels_in_the_gap_eV": {"HSE06": ["1.25: up, filled, 73% on Sb, 19% on Sn, 8% on O", "1.35: up, filled, 50% on Sb, 33% on Sn, 16% on O", "3.85: up, empty, 53% on Sn, 29% on O, 18% on Sb", "1.43: down, filled, 73% on Sb, 19% on Sn, 8% on O", "2.76: down, empty, 49% on Sb, 35% on Sn, 16% on O", "3.92: down, empty, 59% on Sn, 30% on O, 11% on Sb"], "r²SCAN+rVV10 with spin–orbit coupling": ["1.08: filled", "1.24: filled", "1.36: filled", "2.26: empty", "3.26: empty", "3.32: empty"]}, "nearest_atoms": ["Sb 0.00 0.00 3.24", "Sn 1.12 -0.17 0.80", "Sn -2.34 -0.23 1.06", "O -0.69 -0.18 -0.37", "O 1.23 1.69 -0.25", "O 1.20 -2.05 -0.16"], "next_states_found": [{"higher_by_eV": {"HSE06": 0.02}, "net_spin_μB": 1, "structure": "One Sb lies 2.10 Å beyond the sheet's outer plane of atoms, bridging two atoms, with 2 Sn at 2.74 and 3.10 Å. Of the host's atoms, these have drawn apart: O–Sn from 2.22 to 2.74 Å, O–Sn from 2.22 to 3.10 Å and O–Sn from 2.22 to 3.17 Å. The sheet bends by 0.2 Å across the cell."}]}, {"charge": -1, "method": "HSE06", "net_spin_μB": 0, "structure": "One Sb lies 2.23 Å beyond the sheet's outer plane of atoms, bridging two atoms, with 2 Sn at 2.68 and 2.92 Å. Of the host's atoms, these have drawn apart: O–Sn from 2.22 to 3.28 Å and O–Sn from 2.22 to 3.33 Å. The sheet bends by 0.2 Å across the cell.", "Bader_charges_e": ["Sb -0.56"], "one_electron_levels_in_the_gap_eV": {"HSE06": ["0.15: filled, 59% on Sn, 40% on O", "1.07: filled, 46% on Sb, 42% on Sn, 12% on O", "1.51: filled, 62% on Sb, 27% on Sn, 10% on O", "3.72: empty, 68% on Sn, 24% on O, 7% on Sb", "3.91: empty, 63% on Sn, 29% on O, 8% on Sb"], "r²SCAN+rVV10 with spin–orbit coupling": ["0.10 (×2): filled", "0.20 (×2): filled", "0.98 (×2): filled", "1.42 (×2): filled", "3.17 (×2): empty", "3.34 (×2): empty"]}, "charge_correction_eV": 0.78, "nearest_atoms": ["Sb 0.00 0.00 3.37", "Sn 0.51 -1.10 0.98", "Sn 0.57 2.27 1.63", "O 0.80 0.81 -0.02", "O -1.26 -0.97 -0.19", "Sn -3.12 -1.00 1.16"]}, {"charge": -2, "method": "HSE06", "net_spin_μB": 1, "structure": "One Sb lies 2.15 Å beyond the sheet's outer plane of atoms, in line with a site of Sn on the sheet's far side along the normal, with 2 Sn at 2.95 Å. Of the host's atoms, these have drawn apart: O–Sn from 2.22 to 3.10 Å, O–Sn from 2.22 to 3.13 Å, O–Sn from 2.22 to 3.16 Å and O–Sn from 2.22 to 3.17 Å. The sheet bends by 0.3 Å across the cell.", "largest_moments_μB": ["Sb 0.64", "Sn 0.12", "Sn 0.10"], "Bader_charges_e": ["Sb -0.71"], "one_electron_levels_in_the_gap_eV": {"HSE06": ["0.04: up, filled, 60% on Sn, 39% on O", "0.13 (×2): up, filled, 60% on Sn, 40% on O", "0.85: up, filled, 55% on Sb, 33% on Sn, 12% on O", "1.22: up, filled, 48% on Sn, 37% on Sb, 15% on O", "1.35: up, filled, 52% on Sb, 34% on Sn, 15% on O", "3.75: up, empty, 68% on Sn, 26% on O, 6% on Sb", "3.84: up, empty, 69% on Sn, 27% on O", "0.04: down, filled, 60% on Sn, 39% on O", "0.11 (×2): down, filled, 60% on Sn, 40% on O", "0.13: down, filled, 60% on Sn, 39% on O", "1.02: down, filled, 55% on Sb, 33% on Sn, 12% on O", "1.33: down, filled, 49% on Sn, 36% on Sb, 15% on O", "2.67: down, empty, 49% on Sb, 38% on Sn, 14% on O", "3.81: down, empty, 68% on Sn, 27% on O, 5% on Sb", "3.92: down, empty, 67% on Sn, 27% on O, 6% on Sb"], "r²SCAN+rVV10 with spin–orbit coupling": ["0.06 (×2): filled", "0.11 (×2): filled", "0.16 (×4): filled", "0.84: filled", "0.92: filled", "1.22: filled", "1.30: filled", "1.36: filled", "2.27: empty", "3.19: empty", "3.25: empty", "3.29: empty", "3.36: empty"]}, "charge_correction_eV": 3.09, "nearest_atoms": ["Sb 0.00 0.00 3.60", "Sn -1.61 -1.68 1.79", "Sn 1.66 1.65 1.79", "Sn 1.99 -1.94 1.53", "Sn -1.95 1.95 1.40"]}], "run_times": ["r²SCAN+rVV10 single point in our DFT code (64 atoms): 26 s on 4 vCPUs (AMD EPYC).", "r²SCAN+rVV10 rough relaxations of the search, up to eight in turn, in our DFT code, 15 runs (65 atoms): 260 to 3,128 s each on 4 vCPUs (AMD EPYC 9755).", "relaxations with a learned potential, and not DFT (65 atoms): 3 s on one shared H100.", "r²SCAN+rVV10 single point in our DFT code, 7 runs (100 to 101 atoms): 32 to 157 s each on 16 vCPUs (AMD EPYC, AMD EPYC 9755, Intel Xeon 6975P-C).", "r²SCAN+rVV10 relaxation in our DFT code, 8 runs (101 atoms): 139 to 377 s each on 16 vCPUs (AMD EPYC 9755).", "HSE06 single point in our DFT code (100 atoms): 16 s on one H200.", "HSE06 relaxation in our DFT code, 15 runs (101 atoms): 14 to 70 s each on one H100.", "HSE06 search for a lower electronic state in our DFT code, 6 runs (101 atoms): 33 to 51 s each on one H100.", "r²SCAN+rVV10 search for a lower electronic state in our DFT code, 6 runs (101 atoms): 175 to 302 s each on 16 vCPUs (AMD EPYC 9755, Intel Xeon 6975P-C).", "screened hybrid single point in our DFT code (100 atoms): 31 s on one H200.", "screened hybrid single point with a search for a lower electronic state in our DFT code, 5 runs (101 atoms): 41 to 113 s each on one H100.", "rev-vdW-DF2 single point in our DFT code (100 atoms): 28 s on 16 vCPUs (AMD EPYC).", "rev-vdW-DF2 relaxation with a search for a lower electronic state in our DFT code, 5 runs (101 atoms): 121 to 398 s each on 16 vCPUs (AMD EPYC 9755, Intel Xeon 6975P-C).", "r²SCAN+rVV10 spin–orbit single point in our DFT code (100 atoms): 14 s on one H100.", "r²SCAN+rVV10 spin–orbit single point with a search for a lower electronic state in our DFT code, 5 runs (101 atoms): 11 to 34 s each on one H100."]}